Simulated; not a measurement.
{"material": "LaH2", "space_group": "Fm-3m (225)", "method": "Plane-wave PAW DFT in our DFT code, on a perfect, fully ordered crystal, which may really be disordered, or stable only at another pressure or temperature. The main method, r²SCAN, relaxed it at 0 K within its space group, and searched its primitive cell for a lower electronic or magnetic state. Its Fermi surface is in r²SCAN, PBEsol, LAK (the meta-GGA of Lebeda, Aschebrock and Kümmel), HSE06 and r²SCAN with spin–orbit coupling, all from that structure and any moments, with no further search. Spin–orbit coupling is left out unless it's named. The interpolated bands were cut into sheets at a row of energies, for a thermal mean at 295 K, and Chambers's formula was summed over the electrons' semiclassical orbits on them, without magnetic breakdown. Except in any section on phonons, the scattering isn't calculated. Every state is assumed to have either the same mean free path λ or the same relaxation time, whose size then cancels from the weak-field Hall coefficient.", "definitions": "The Hall tensor R is that of E = (R B) × J, and is negative for electrons. Its mean is a third of its trace. The Hall density is 1/|eR|, from that mean, and counts the carriers only for a single round pocket. ρλ is the resistivity times an equal path, and its mean is that of the mean conductivity. The Hall mobility is the size of the mean R over the mean resistivity, so in an anisotropic metal it mixes directions. It's left out where the anisotropy is extreme, or puts it above the mobility for every choice of axes. The ballistic conductance is per area of the named plane. x lies along a, y in the plane of a and b, and z at right angles to both.", "tests": "Our tests, as shares of a Hall tensor's largest component (or of 0.5e-10 m³/C, if that is more), for assumed scattering: in the main method, finer meshes and sheets moved about 4,000 metals' tensors at 0 K by a median 0.3%, about one in 100 by over 10%, and the worst by 56%. Our own sum over the triangles stands in for the orbits where the usual sheets failed, where ρλ differs over tenfold between directions, or where the tensors at 0 and 295 K lie very far apart. In PBEsol, VASP with BoltzTraP2 repeated 131 cells of up to 8 atoms within a median 2.5% for equal paths and 5% for equal times, though a tenth were over about 20% off, and the worst 73%. The finer settings moved the mean transverse magnetoresistance at 100 T nm by a median 0.3% of itself and up to 20%, where it's over 0.001%. HSE06's k-mesh is twice as coarse as the others', and neither it nor the phonons' meshes were tested.", "lab_check": "Our Hall coefficients missed their lab check, which was fixed beforehand for equal paths. In 15 nonmagnetic compounds at room temperature, two of them silicides and none an aluminide, the main method's differed from the measured ones by a median 59%, with one sign wrong, and 5 of 14 elements' signs were wrong too. For equal times the compounds' differed by 57%, with no sign wrong. With the phonons' own scattering they differed by 39%, with no sign wrong, in the 14 that gave a value. Most of the measurements are of films or were read off figures, and three doubtful ones were left out. Other studies of three of our worst misses, which we looked for only afterwards, differ from those used by up to tenfold and lie nearer to ours, so these figures may overstate our errors up to twofold.", "series": ["Crystals in Fm-3m with 2 H and 1 X in the primitive cell: Hall coefficients"], "with_the_phonons'_scattering": {"method": "The linearised Boltzmann equation was solved at 295 K, at each functional's own 0 K lattice and without spin–orbit coupling, with harmonic phonons and their couplings from density-functional perturbation theory. It leaves out thermal expansion, anharmonicity, defects and all other scattering. The mean free path is ρλ over the resistivity, averaged over three axes.", "doubts": ["Some of these results are doubtful; see the notes after them."], "by_method": {"r²SCAN": {"Hall_coefficient_1e-10_m3_C": -0.06, "resistivity_uohm_cm": 21.0, "mean_free_path_nm": 8.27, "Hall_mobility_cm2_V_s": 0.29, "cell_lengths_A": [5.668, 5.668, 5.668]}, "PBEsol": {"Hall_coefficient_1e-10_m3_C": 0.018, "resistivity_uohm_cm": 15.7, "mean_free_path_nm": 10.7, "cell_lengths_A": [5.596, 5.596, 5.596]}, "RPBE": {"Hall_coefficient_1e-10_m3_C": -0.08, "resistivity_uohm_cm": 19.5, "mean_free_path_nm": 9.0, "Hall_mobility_cm2_V_s": 0.41, "cell_lengths_A": [5.708, 5.708, 5.708]}}, "the_resistivity's_lab_check": "This method missed its lab check. At room temperature the main method differed from the measured phonon-limited resistivities of 10 compounds by a factor of 1.6 on average (7 too low). Studies of one compound can differ by 70%. It differed from 16 less certain values, most of which include defects' resistance, by a factor of 1.9 on average (15 too low).", "notes_on_the_results": {"doubts": ["In r²SCAN, PBEsol and RPBE the program puts the Hall tensor's numerical error at over 5%."]}}, "Hall_coefficient_at_295_K_for_assumed_scattering_1e-10_m3_C": {"r²SCAN": {"equal_mean_free_paths": -0.145, "equal_relaxation_times": -0.916}, "PBEsol": {"equal_mean_free_paths": -0.171, "equal_relaxation_times": -0.982}, "LAK": {"equal_mean_free_paths": -0.128, "equal_relaxation_times": -0.865}, "HSE06": {"equal_mean_free_paths": -0.078, "equal_relaxation_times": -0.743}, "r²SCAN with spin–orbit coupling": {"equal_mean_free_paths": -0.142, "equal_relaxation_times": -0.909}}, "its_mean_for_equal_paths": {"sign": "All 5 methods with a value have it negative, though they share that assumption.", "range_across_methods_1e-10_m3_C": 0.093, "as_percent_of_their_mean_size": 70.0}, "from_that_mean": {"r²SCAN": {"sign": "as of electrons", "Hall_density_1e22_per_cm3": 42.9, "Hall_density_per_atom": 6.51, "Hall_mobility_for_each_nm_of_path_cm2_V_s": 0.0838}, "PBEsol": {"sign": "as of electrons", "Hall_density_1e22_per_cm3": 36.5, "Hall_density_per_atom": 5.53, "Hall_mobility_for_each_nm_of_path_cm2_V_s": 0.099}, "LAK": {"sign": "as of electrons", "Hall_density_1e22_per_cm3": 48.6, "Hall_density_per_atom": 7.38, "Hall_mobility_for_each_nm_of_path_cm2_V_s": 0.0738}, "HSE06": {"sign": "as of electrons", "Hall_density_1e22_per_cm3": 79.7, "Hall_density_per_atom": 12.1, "Hall_mobility_for_each_nm_of_path_cm2_V_s": 0.0447}, "r²SCAN with spin–orbit coupling": {"sign": "as of electrons", "Hall_density_1e22_per_cm3": 44.0, "Hall_density_per_atom": 6.67, "Hall_mobility_for_each_nm_of_path_cm2_V_s": 0.0817}}, "by_band_in_r²SCAN_for_equal_paths": {"about": "The bands near the Fermi level, upwards in energy, but for those with next to no part. Two that a screw axis sticks together on a face of the zone count as one.", "bands": [{"percent_of_the_conductivity": 100.0, "part_of_the_mean_Hall_coefficient_1e-10_m3_C": -0.145}]}, "magnetoresistance": {"about": "The rise of the resistivity in a field, in % and to no finer than 0.001, for equal paths. It depends only on the field times the path. A mean is over fields and currents along x, y and z. These values have no lab check.", "transverse_mean": {"r²SCAN": {"100 T nm": 0.12, "1000 T nm": 8.8}, "PBEsol": {"100 T nm": 0.12, "1000 T nm": 9.0}, "LAK": {"100 T nm": 0.11, "1000 T nm": 8.6}, "HSE06": {"100 T nm": 0.11, "1000 T nm": 8.2}, "r²SCAN with spin–orbit coupling": {"100 T nm": 0.12, "1000 T nm": 8.8}}, "longitudinal_mean": {"r²SCAN": {"100 T nm": 0.031, "1000 T nm": 2.3}, "PBEsol": {"100 T nm": 0.03, "1000 T nm": 2.1}, "LAK": {"100 T nm": 0.033, "1000 T nm": 2.4}, "HSE06": {"100 T nm": 0.036, "1000 T nm": 2.7}, "r²SCAN with spin–orbit coupling": {"100 T nm": 0.032, "1000 T nm": 2.3}}}, "Fermi_surface": {"r²SCAN": {"rho_lambda_1e-16_ohm_m2": 17.4, "mean_speed_1e5_m_s": 5.59, "ballistic_conductance_1e15_S_m2": {"(001)": 0.414, "(110)": 0.426, "(111)": 0.451}}, "PBEsol": {"rho_lambda_1e-16_ohm_m2": 17.3, "mean_speed_1e5_m_s": 5.18, "ballistic_conductance_1e15_S_m2": {"(001)": 0.416, "(110)": 0.427, "(111)": 0.453}}, "LAK": {"rho_lambda_1e-16_ohm_m2": 17.4, "mean_speed_1e5_m_s": 5.76, "ballistic_conductance_1e15_S_m2": {"(001)": 0.412, "(110)": 0.426, "(111)": 0.45}}, "HSE06": {"rho_lambda_1e-16_ohm_m2": 17.5, "mean_speed_1e5_m_s": 6.75, "ballistic_conductance_1e15_S_m2": {"(001)": 0.405, "(110)": 0.424, "(111)": 0.449}}, "r²SCAN with spin–orbit coupling": {"rho_lambda_1e-16_ohm_m2": 17.4, "mean_speed_1e5_m_s": 5.6, "ballistic_conductance_1e15_S_m2": {"(001)": 0.413, "(110)": 0.426, "(111)": 0.451}}}, "at_0_K": {"Hall_coefficient_1e-10_m3_C": {"r²SCAN": {"equal_mean_free_paths": -0.145, "equal_relaxation_times": -0.916}}, "largest_change_of_a_component_with_finer_meshes_and_sheets_in_r²SCAN": {"equal_mean_free_paths": {"1e-10_m3_C": 0.0, "percent_of_the_largest_component": 0.3}, "equal_relaxation_times": {"1e-10_m3_C": 0.002, "percent_of_the_largest_component": 0.2}}}, "second_code": {"method": "VASP 6.6.1's PBEsol bands on the same structure, interpolated by BoltzTraP2 and summed at 295 K by our own code. That interpolation converges slowly where bands cross, so its values on a coarser mesh are given too.", "Hall_coefficient_1e-10_m3_C_from_3281_distinct_k_points": {"equal_mean_free_paths": -0.171, "equal_relaxation_times": -0.983}, "Hall_coefficient_1e-10_m3_C_from_1469_distinct_k_points": {"equal_mean_free_paths": -0.171, "equal_relaxation_times": -0.983}, "largest_difference_from_dft's_PBEsol_as_percent_of_its_largest_component": {"equal_mean_free_paths": 0.2, "equal_relaxation_times": 0.1}}, "copper_calculated_likewise": {"Hall_coefficient_at_295_K_1e-10_m3_C": {"with_the_phonons'_scattering": {"r²SCAN": -0.399, "PBEsol": -0.389, "RPBE": -0.477}, "equal_mean_free_paths": {"r²SCAN": -0.357, "PBEsol": -0.358, "LAK": -0.35, "HSE06": -0.375}, "equal_relaxation_times": {"r²SCAN": -0.452, "PBEsol": -0.453, "LAK": -0.444, "HSE06": -0.472}}, "transverse_magnetoresistance_at_100_T_nm_percent": {"r²SCAN": 0.027, "PBEsol": 0.027, "LAK": 0.027, "HSE06": 0.028}}, "structure_in_r²SCAN": {"conventional_cell": {"lengths_A": [5.6677, 5.6677, 5.6677], "angles_deg": [90.0, 90.0, 90.0]}, "primitive_vectors_A": [[0.0, 2.8338, 2.8338], [2.8338, 0.0, 2.8338], [2.8338, 2.8338, 0.0]], "fractional_sites": [["La", 0.0, 0.0, 0.0], ["H", 0.25, 0.25, 0.25], ["H", 0.75, 0.75, 0.75]]}, "run_times": ["r²SCAN relaxation of the crystal, with a search for lower electronic states, in our DFT code (3 atoms): 15 s on 32 vCPUs (AMD EPYC).", "r²SCAN Fermi sheets at 295 K, with their orbits in a magnetic field, in our DFT code (3 atoms): 22 s on 16 vCPUs (Intel Xeon).", "r²SCAN Fermi sheets at 0 K, with their orbits in a magnetic field, in our DFT code, 2 runs (3 atoms): 7 to 11 s each on 16 vCPUs (AMD EPYC, Intel Xeon).", "PBEsol Fermi sheets at 295 K, with their orbits in a magnetic field, in our DFT code (3 atoms): 16 s on 16 vCPUs (Intel Xeon).", "LAK Fermi sheets at 295 K, with their orbits in a magnetic field, in our DFT code (3 atoms): 13 s on 16 vCPUs (AMD EPYC).", "HSE06 Fermi sheets at 295 K, with their orbits in a magnetic field, in our DFT code (3 atoms): 48 s on 16 vCPUs (Intel Xeon).", "r²SCAN with spin–orbit coupling Fermi sheets at 295 K, with their orbits in a magnetic field, in our DFT code (3 atoms): 26 s on 16 vCPUs (Intel Xeon).", "r²SCAN phonons and their Hall coefficient, in our DFT code (3 atoms): 866 s on 32 vCPUs (Intel Xeon).", "PBEsol relaxation of the crystal, with a search for lower electronic states, in our DFT code (3 atoms): 14 s on 32 vCPUs (AMD EPYC).", "PBEsol phonons and their Hall coefficient, in our DFT code (3 atoms): 1,152 s on 32 vCPUs (Intel Xeon).", "RPBE relaxation of the crystal, with a search for lower electronic states, in our DFT code (3 atoms): 11 s on 32 vCPUs (AMD EPYC).", "RPBE phonons and their Hall coefficient, in our DFT code (3 atoms): 406 s on 32 vCPUs (Intel Xeon)."]}